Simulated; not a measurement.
{"formula": "AgMgVO4", "space_group": "Pnma", "property": "point defect", "of": {"defect": "Mg on Ag's site"}, "method": {"name": "r²SCAN supercell at one k-point, searched from several starting structures in PBEsol, relaxed in VASP, given its energies by single points in our DFT code, corrected for its size, and set against HSE06's band edges", "program": "VASP 6.6.1 for the supercells' structures, with our DFT code for their energies, our DFT code for the band edges and the permittivity, and pydefect 0.10.1 for the correction", "known_error": "This sort of defect wasn't checked systematically, but donors' levels deeper than 0.1 eV were 0.4 eV from measured ones on average, and anion vacancies' 0.6 eV; formation energies were 0.5 eV off for Schottky and Frenkel pairs, nearly all in halides, and a like calculation of neutral oxygen vacancies was 0.8 eV off. All those tests but the oxygen vacancies' had VASP's energies for the supercells, and not our DFT code's. The cells weren't relaxed again in our DFT code, which would usually change the energies only slightly. A capture's relaxation and emission peak are more sensitive to that."}, "notes": ["Charges from +1 to −3 were calculated, in a supercell of 112 atoms whose images lie 11.6 Å apart. There, at one mean-value k-point, away from Γ, VASP relaxed 19 defect structures with PBEsol, and then, with r²SCAN, the best at each charge that the defect held. A relaxation stops, often at its first step in the second functional, once it is predicted to gain under 4 meV more in the first or 8 meV in the second, and that gain is counted. One that runs out of steps may have up to 50 meV left. The size correction (after Kumagai and Oba) uses a static permittivity of 13 to 30 by axis.", "The remaining notes are on the crystal's structure and ground state.", "r²SCAN puts Cu's and Ag's filled d levels too high, so such a compound's gap is typically 0.8 to 1.5 eV too narrow, and can close."], "caution": "Some of these results are doubtful; see the notes after them.", "values": {"host_band_gap_eV": 3.82, "stable_charges": [1, 0], "further_charges_may_be_stable": true, "transition_levels": [{"charges": "+1/0", "above_valence_band_eV": 3.14, "below_conduction_band_eV": 0.68}], "formation_energy_with_fermi_level_at_valence_band_top_eV": {"+1": -0.75, "0": 2.39}, "formation_energy_with_fermi_level_in_mid_gap_eV": 1.16, "growth_for_these_energies": {"chemical_potentials_from_elements_at_0_K_eV": {"Mg": -5.56, "Ag": 0.0}, "in_equilibrium_with": ["the phases into which the crystal would decompose, in its place", "elemental Ag", "solid Ag₃VO₄ from the Materials Project", "solid Mg₃V₂O₈ from the Materials Project", "solid Mg₂V₂O₇ from the Materials Project"]}, "unpaired_electrons": {"+1": 0, "0": 1}, "capture_of_a_carrier": {"charge_before": 0, "captures": "hole", "zero_phonon_line_eV": 3.14, "relaxation_energy_eV": null, "mean_phonon_energy_meV": null, "huang_rhys_factor": null, "classical_barrier_to_nonradiative_capture_eV": null, "emission_peak_if_radiative_eV": null, "emission_width_at_300_K_eV": null}}, "structure": {"cell": {"a": 9.408, "b": 6.705, "c": 5.315}, "sites": [["Ag", "4c", 0.1507, 0.25, 0.4973], ["Mg", "4a", 0, 0, 0], ["V", "4c", 0.3218, 0.25, 0.023], ["O", "4c", 0.1348, 0.25, 0.0584], ["O", "4c", 0.3841, 0.25, 0.7141], ["O", "8d", 0.1144, 0.5516, 0.6833]], "relaxed_in": "r²SCAN", "starting_structure": "a calculated one from the Materials Project"}, "ground_state": {"method": "r²SCAN", "program": "our DFT code", "energy_above_hull_meV_per_atom": 11, "magnetic_order": "none"}, "notes_on_the_results": {"notes": ["Aligned by the mean electrostatic potential, HSE06's valence-band top lies 0.80 eV below r²SCAN's, and its conduction-band bottom 0.44 eV above r²SCAN's, whose gap is 2.58 eV with the supercell's settings. Unless it is said below, a deep level stays put while those edges move, so its depth changes by that edge's shift.", "The formation energies and levels are from single points in our DFT code with r²SCAN, at the same k-point, on the structures that VASP relaxed: the perfect cell's and the defect's at charges of +1, 0, −1 and −2. The elements' energies are our DFT code's too, as the chemical potentials are. The structures, the spins, the orbitals that decide which states count and the relaxation that follows a capture are VASP's. So are r²SCAN's own gap and band edges above, and the energy by which the perfect crystal traps a carrier, which therefore compares only roughly with the energies here.", "At a charge of +1, it has 4 O at 2.02 to 2.13 Å, where Ag had 4 O at 2.28 to 2.48 Å. At a charge of 0, with one unpaired electron and 85% of the atoms' spin on one V, it has 4 O at 2.01 to 2.07 Å, where Ag had 4 O at 2.28 to 2.48 Å. At a charge of −1, with two unpaired electrons and 87% of the atoms' spin on three V, it has 4 O at 2.00 to 2.09 Å, where Ag had 4 O at 2.28 to 2.48 Å. At a charge of −2, with three unpaired electrons and 87% of the atoms' spin on three V, it has 4 O at 1.99 to 2.09 Å, where Ag had 4 O at 2.28 to 2.48 Å.", "By these energies the crystal can't form from O₂ at 1000 K and 1 bar (−1.10 eV for O), so, of the growths that its competing phases allow, the one that needs the least of that gas is taken, whether or not it is the best. These energies put the crystal 11 meV per atom above its competing phases of other formulas, which is within the functional's error, so it is taken as level with them, which narrows the chemical potentials' range or fixes them.", "At a charge of 0 the defect can capture a hole from the valence-band top, which frees 3.14 eV. The energy that the atoms then give to phonons is too sensitive to the small forces that were left on the initial structure, so it isn't given, and nor is what follows from it. Any error in HSE06's gap passes into these energies. The hole is taken from its band's edge, though by this method it first traps itself in this crystal, by 0.46 eV, which would lower the zero-phonon line by as much.", "At a charge of −1, but for the move of the conduction-band bottom to HSE06's, electrons are bound hardly more deeply than in the perfect crystal, if at all, and may lie on the host. So that charge isn't counted. At a charge of −2, but for the move of the conduction-band bottom to HSE06's, electrons are bound hardly more deeply than in the perfect crystal, if at all, and may lie on the host. So that charge isn't counted. Whether a charge more negative than 0 is stable isn't known, since that turns on an energy that this method can't give.", "These numbers aren't settled, and are only for information. With the Fermi level at the valence-band top, the formation energy came out at 5.75 eV at a charge of −1 and 9.16 eV at −2. Counted from the valence-band top, the runs put the level (0/−1) at 3.36 eV and the level (−1/−2) at 3.41 eV.", "With the Fermi level less than 0.75 eV above the valence-band top its energy is below zero, so it would form until it had pushed the Fermi level back.", "Each charge's spin was chosen at a k-point that splits degenerate levels, and in PBEsol unless another came close there, so a higher one may be the true one. This Mg has its usual valence at a charge of +1, so at −2 the last electrons may be trapped on the host's atoms beside it. Only the nearest neighbours are listed, so longer bonds may be left out. In such a compound of V, HSE06's gap may be too wide as well as too narrow, and the levels' depths err with it. The edges' error also passes into the formation energies of charged states, and of those with a shallow or localised carrier."]}, "run_times": {"this_property": ["Our DFT code, r²SCAN single point, 6 runs: from 16 s (28 atoms, 36 k-points) to 4.8 min (112 atoms, 1 k-point, spin-polarised, charged cell) on 4 vCPUs, summing to 13 min.", "Our DFT code, HSE06 single point with band energies (28 atoms, 32 k-points, bands at 3 k-points): 2.3 min on 16 vCPUs (AMD EPYC).", "Our DFT code, r²SCAN single point with band energies (28 atoms, 64 k-points, bands at 4 k-points): 22 s on 4 vCPUs (AMD EPYC).", "Our DFT code, r²SCAN DFPT Γ-point phonons, permittivity and Born charges with their ground state (28 atoms, 48 k-points, further k-points of its own for the field's response): 2.2 min on 16 vCPUs (AMD EPYC).", "pydefect, finite-size charge corrections, 22 runs: 2 to 4 s each on 4 vCPUs, summing to 62 s.", "Its runs, timed or not, include those on the perfect crystal, and any on an element, but not those behind its hull of competing phases."]}}